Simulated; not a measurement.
{"formula": "C9H9NNaO7PS", "space_group": "P-1", "property": "effective masses", "method": {"name": "r²SCAN+rVV10 without spin–orbit coupling or phonons, as the bare bands' conductivity masses, averaged over each edge's carriers at 300 K", "program": "The DFT code and BoltzTraP2 26.3.1"}, "notes": ["A carrier's mass is the harmonic mean over directions.", "The distance to the next band is the least at one k-point, among the states within 0.1 eV of the edge.", "Values are capped at 50 mₑ. A heavier mass is only rough, and the interpolation's noise can make it far too light.", "Coordinates of k are in the reciprocal axes of the conventional cell.", "The remaining notes are on the crystal's structure and ground state.", "The gap in r²SCAN+rVV10 is typically 20 to 30% too narrow, by our tests."], "caution": "Some of these results are doubtful; see the notes after them.", "structure": {"cell": {"a": 6.206, "b": 8.836, "c": 11.626, "alpha": 98.76, "beta": 94.27, "gamma": 103.57}, "sites": [["Na", "2i", 0.2394, 0.2773, 0.2183], ["C", "2i", 0.0188, 0.6852, 0.5605], ["C", "2i", 0.0124, 0.9478, 0.3313], ["C", "2i", 0.0613, 0.2481, 0.5405], ["C", "2i", 0.0825, 0.8738, 0.4225], ["C", "2i", 0.2003, 0.1416, 0.9352], ["C", "2i", 0.2881, 0.0691, 0.8258], ["C", "2i", 0.2836, 0.3064, 0.5925], ["C", "2i", 0.3485, 0.2412, 0.6849], ["C", "2i", 0.459, 0.8803, 0.1652], ["P", "2i", 0.2189, 0.5823, 0.8494], ["O", "2i", 0.0483, 0.2176, 0.9147], ["O", "2i", 0.0629, 0.6827, 0.8912], ["O", "2i", 0.1067, 0.4048, 0.3888], ["O", "2i", 0.1276, 0.0627, 0.2959], ["O", "2i", 0.2353, 0.7353, 0.5891], ["O", "2i", 0.2728, 0.1263, 0.032], ["O", "2i", 0.385, 0.6489, 0.77], ["N", "2i", 0.206, 0.1179, 0.7201], ["H", "2i", -0.0032, 0.2594, 0.9933], ["H", "2i", 0.0897, 0.4331, 0.7934], ["H", "2i", 0.2311, 0.9407, 0.8183], ["H", "2i", 0.2525, 0.9197, 0.4632], ["H", "2i", 0.2858, 0.6925, 0.6607], ["H", "2i", 0.3375, 0.5512, 0.9482], ["H", "2i", 0.398, 0.4007, 0.5626], ["H", "2i", 0.3846, 0.8585, 0.0747], ["H", "2i", 0.39, 0.9672, 0.2168], ["S", "2i", 0.3974, 0.6981, 0.2265]], "relaxed_in": "r²SCAN+rVV10", "starting_structure": "a measured one from the Crystallography Open Database"}, "values": {"electron_mass_mₑ": 4.0, "electron_masses_by_direction_mₑ": {"along b": 1.6, "at 6° from the normal to the bc plane": 9.8, "normal to the ab plane": "over 50"}, "electron_mass_within_layers_mₑ": 12, "electron_density_of_states_mass_mₑ": 4.8, "effective_density_of_conduction_states_at_300_K_per_cm3": 2.6e+20, "conduction_bottom_at": "zone-boundary point k = (0, 0.5, −0.5)", "distance_to_the_next_conduction_band_eV": 0.23, "hole_mass_mₑ": 2.7, "hole_masses_by_direction_mₑ": {"at 2° from a": 0.98, "at 11° from [011]": 10, "at 18° from [01−1]": "over 50"}, "hole_mass_within_layers_mₑ": 1.9, "hole_density_of_states_mass_mₑ": 5.0, "effective_density_of_valence_states_at_300_K_per_cm3": 2.8e+20, "valence_top_at": "zone-boundary point k = (0, 0, 0.5)", "distance_to_the_next_valence_band_eV": 0.28}, "ground_state": {"method": "r²SCAN+rVV10", "program": "dft", "energy_above_hull_meV_per_atom": 240, "magnetic_order": "none"}, "notes_on_the_results": {"notes": ["Electrons, whose edge lies at the zone-boundary point k = (0, 0.5, −0.5): 1.59 mₑ along b, 9.78 at 6° from the normal to the bc plane and 88 normal to the ab plane, with a harmonic mean of 4.04. Within the layers the mass runs from 7.01 mₑ at 13° from a to 39.2 at 8° from c, with a harmonic mean of 11.9. Their density-of-states mass, with all bands and valleys, is 4.81 mₑ. At the edge's own wavevector, the next band lies 0.39 eV higher. Among the states within 0.1 eV of the edge, that vertical distance falls to about 0.23 eV.", "Holes, whose edge lies at the zone-boundary point k = (0, 0, 0.5): 0.98 mₑ at 2° from a, 10.1 at 11° from [011] and 300 at 18° from [01−1], with a harmonic mean of 2.68. Within the layers the mass runs from 0.98 mₑ at 2° from a to 16.8 at 3° from c, with a harmonic mean of 1.86. Their density-of-states mass, with all bands and valleys, is 4.96 mₑ. At the edge's own wavevector, the next band lies 0.35 eV lower. Among the states within 0.1 eV of the edge, that vertical distance falls to about 0.28 eV."], "on_the_method": {"known_error": "We have no test on bands as narrow as its electrons', whose masses depend strongly on the functional, and whose real carriers often hop as small polarons, while in our tests the holes' masses of nine semiconductors were 13% off HSE06's."}}, "run_times": {"this_property": ["r²SCAN+rVV10 single point with band energies, 5 runs (58 atoms, 16 k-points): from 25 s (bands at 53 k-points) to 68 s (bands at 266 k-points) on 16 vCPUs (AMD EPYC), summing to 4.5 min.", "BoltzTraP2, band interpolation and Boltzmann transport (58 atoms, 4 bands, 577 irreducible k-points): 6 s on 4 vCPUs (Intel Xeon).", "Together these used 73 vCPU-minutes."]}}